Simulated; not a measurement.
{"formula": "TiMnPd14", "space_group": "P4/mmm", "property": "Bader charges", "method": {"name": "r²SCAN, with Bader's analysis of the density", "program": "our DFT code", "known_error": "In our tests on over 100 crystals, our DFT code's and VASP's mean charges of an element differed by 0.01 e in the median, and by about 0.3 e at most, in perchlorates, where our DFT code's match a calculation with all the electrons."}, "notes": ["Sites are numbered by element in the order of the structure's list, and are given only where an element's atoms differ by 0.05 e or more.", "A Bader charge is not an oxidation state: in a salt it's usually smaller, and in an alloy it also counts how the atoms share the space.", "Our own script averages the atoms' charges, and gives any maximum of the density on a bond between two like atoms of a non-metal or metalloid to those atoms.", "Electrons between the atoms, as in an electride, count as an atom's unless the density has a maximum there.", "The remaining notes are on the crystal's structure and ground state.", "r²SCAN can give a metal moments that are too large, or that the real one lacks, and can choose the wrong order."], "caution": "The crystal's structure or ground state is in some doubt; see the notes after the results.", "structure": {"cell": {"a": 5.528, "c": 7.79}, "sites": [["Ti", "1a", 0, 0, 0], ["Mn", "1c", 0.5, 0.5, 0], ["Pd", "1b", 0, 0, 0.5], ["Pd", "1d", 0.5, 0.5, 0.5], ["Pd", "2e", 0, 0.5, 0.5], ["Pd", "2f", 0, 0.5, 0], ["Pd", "8r", 0.248, 0.248, 0.2437]], "relaxed_in": "r²SCAN", "starting_structure": "a calculated one from the Alexandria database"}, "values": {"mean_charges_e": {"Ti": 1.62, "Mn": 0.99, "Pd": -0.19}, "charges_of_unlike_sites_e": {"Pd1": -0.02, "Pd2": -0.05, "Pd3": -0.05, "Pd4": -0.33, "Pd5": -0.22}, "mean_basin_volumes_Å3": {"Ti": 9.4, "Mn": 10.6, "Pd": 15.6}}, "ground_state": {"method": "r²SCAN", "program": "our DFT code", "energy_above_hull_meV_per_atom": 20, "magnetic_order": "ferromagnetic", "kind_of_order_is_decided_in_this_method": false}, "notes_on_the_results": {"notes": ["The remaining notes are on the crystal's structure and ground state.", "The magnetic order is undecided, since the lowest states are too close to rank with confidence."]}, "run_times": {"this_property": ["Our DFT code, r²SCAN single point with Bader charges (16 atoms, 1,536 k-points, spin-polarised): 5.0 min on 16 vCPUs (Intel Xeon)."]}}